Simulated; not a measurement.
{"formula": "BAsSe4", "space_group": "I-4", "property": "effective masses", "method": {"name": "r²SCAN+rVV10 without spin–orbit coupling or phonons, as the bare bands' conductivity masses, averaged over each edge's carriers at 300 K", "program": "The DFT code and BoltzTraP2 26.3.1"}, "notes": ["A carrier's mass is the harmonic mean over directions.", "The distance to the next band is the least at one k-point, among the states within 0.1 eV of the edge.", "Coordinates of k are in the reciprocal axes of the conventional cell."], "caution": "Some of these results are doubtful; see the notes after them.", "values": {"electron_mass_mₑ": 0.62, "electron_masses_by_direction_mₑ": {"in the ab plane": 0.74, "along c": 0.48}, "electron_density_of_states_mass_mₑ": 0.61, "effective_density_of_conduction_states_at_300_K_per_cm3": 1.2e+19, "conduction_bottom_at": "zone-boundary point k = (0, 0, 1)", "distance_to_the_next_conduction_band_eV": 1.9, "hole_mass_mₑ": 0.48, "hole_masses_by_direction_mₑ": {"in the ab plane": 0.71, "along c": 0.3}, "hole_density_of_states_mass_mₑ": 0.49, "effective_density_of_valence_states_at_300_K_per_cm3": 8.5e+18, "valence_top_at": "Γ", "distance_to_the_next_valence_band_eV": 0.49}, "structure": {"cell": {"a": 5.698, "c": 8.806}, "sites": [["B", "2a", 0, 0, 0], ["As", "2c", 0, 0.5, 0.25], ["Se", "8g", 0.2236, 0.2208, 0.113]], "relaxed_in": "r²SCAN+rVV10", "starting_structure": "a calculated one from the Open Quantum Materials Database"}, "ground_state": {"method": "r²SCAN+rVV10", "program": "dft", "energy_above_hull_meV_per_atom": 69, "magnetic_order": "none"}, "notes_on_the_results": {"notes": ["The gap of these bands, 0.59 eV, is well under HSE06's with spin–orbit coupling, 1.06, so a light band's mass is probably too light.", "The remaining notes are on the crystal's structure and ground state.", "At its size, the gap in r²SCAN+rVV10 is typically 20 to 40% too narrow, by our tests, and can be under half the real one."], "on_the_method": {"known_error": "These bands' gap is far from HSE06's, which our tests don't cover, and a light band's mass can then be off by a factor of two or more."}}, "run_times": {"this_property": ["r²SCAN+rVV10 single point with band energies, 2 runs (6 atoms, 6×6×6 k-mesh): 15 s (bands at 61 k-points) and 19 s (bands at 78 k-points) on 4 vCPUs (AMD EPYC).", "r²SCAN+rVV10 single point with band energies, 4 runs (6 atoms, 6×6×6 k-mesh): from 7 s (bands at 263 k-points) to 12 s (bands at 320 k-points) on 16 vCPUs (AMD EPYC), summing to 43 s.", "BoltzTraP2, band interpolation and Boltzmann transport (6 atoms, 2 bands, 608 irreducible k-points): 28 s on 4 vCPUs (AMD EPYC).", "Together these used 16 vCPU-minutes."]}}